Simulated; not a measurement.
{"formula": "MgAg5", "space_group": "Cmmm", "property": "relaxed structure and formation energy", "method": {"name": "r²SCAN", "program": "dft", "known_error": "On alloys and other crystals with few anions or none in our tests, it missed measured formation enthalpies by 0.05 eV per atom and volumes by 1.5% on average. Its competing phases and elements may have used any of our builds. Put on one zero, their energies agreed within 0.13 meV per atom in nine of ten, but about one magnetic run in fifty ended in another state."}, "notes": ["A learned potential took the relaxation's first steps, and DFT finished it. No distortion of lower symmetry was looked for, except any that an order of spins or orbitals brings, so the crystal may be unstable against one.", "The hull is built from a list of measured and predicted phases of these elements, in the same method. Most of those were relaxed by a learned potential and then loosely by DFT, which in a few left the potential's cell as it was.", "In our tests the cohesive energies of 22 transition metals missed by 0.4 eV per atom on average, and a compound carries its elements' errors in proportion.", "The states at the Fermi level are averaged over about 0.1 eV.", "A label such as Ag1 counts that element's sites, in the structure's order.", "The formation energy is relative to hcp Mg and fcc Ag."], "values": {"formation_energy_eV_per_atom": -0.086, "energy_above_hull_meV_per_atom": 1, "cohesive_energy_eV_per_atom": 2.76, "band_gap_eV": 0.0, "states_at_fermi_level_per_eV_per_atom": 0.27, "unenhanced_sommerfeld_coefficient_mJ_per_K2_per_mol_of_atoms": 0.64, "density_g_per_cm3": 8.98, "volume_Å3_per_atom": 17.38, "magnetic_order": "none", "dimensions_of_bonding": 3, "is_polar": false, "nearest_neighbours_Å": {"Mg–Ag": 2.89, "Ag–Ag": 2.9}, "neighbours": {"Mg": "12 Ag (4 at 2.89, 4 at 2.90 and 4 at 2.92 Å) [cuboctahedron]", "Ag1": "4 Mg at 2.90 Å and 8 Ag (4 at 2.90 and 4 at 2.91 Å) [cuboctahedron]", "Ag2": "2 Mg at 2.89 Å and 10 Ag (4 at 2.90, 4 at 2.91 and 2 at 2.93 Å) [cuboctahedron]", "Ag3": "10 Ag (8 at 2.90 and 2 at 2.93 Å) and 2 Mg at 2.92 Å [cuboctahedron]"}, "lowest_mixture_of_other_formulas": [{"formula": "Mg3Ag13", "space_group": "P4mm", "share_of_atoms": 0.889, "formation_energy_eV_per_atom": -0.098, "structure_is_by_analogy": true}, {"formula": "Ag", "share_of_atoms": 0.111}], "energy_above_that_mixture_meV_per_atom": 1}, "structure": {"cell": {"a": 4.074, "b": 12.388, "c": 4.133}, "sites": [["Mg", "2a", 0, 0, 0], ["Ag", "2c", 0.5, 0, 0.5], ["Ag", "4i", 0, 0.3341, 0], ["Ag", "4j", 0, 0.1668, 0.5]], "relaxed_in": "r²SCAN", "before_relaxation": {"source": "a calculated one from the Alexandria database", "space_group": "Cmmm", "cell": {"a": 4.152, "b": 12.779, "c": 4.06}, "sites": [["Mg", "2a", 0, 0, 0], ["Ag", "2c", 0.5, 0, 0.5], ["Ag", "4i", 0, 0.3343, 0], ["Ag", "4j", 0, 0.1661, 0.5]]}}, "notes_on_the_results": {"notes": ["Another structure of this formula, one from the Materials Project in space group P-62m, lies 7 meV per atom above the crystal.", "No lower state came from starting with parallel spins."]}, "run_times": {"relaxation_and_ground_state": ["The learned potential PET-MAD, first guess at the structure, which DFT may not use (6 atoms): 11 s on 4 vCPUs (AMD EPYC).", "r²SCAN single point, 5 runs (6 atoms): from 5 s (288 k-points, light settings) to 11 s (768 k-points) on 4 vCPUs (AMD EPYC), summing to 40 s.", "r²SCAN relaxation (6 atoms, 324 k-points, 6 steps): 13 s on 4 vCPUs (AMD EPYC).", "r²SCAN relaxation (6 atoms, 768 k-points, 7 steps): 15 s on 16 vCPUs (AMD EPYC).", "r²SCAN single point with band energies (6 atoms, 400 k-points, bands at 318 k-points): 5 s on 16 vCPUs (AMD EPYC).", "Together these used 9.6 vCPU-minutes."]}}